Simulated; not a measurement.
{"formula": "Hg5TeS4", "space_group": "P3m1", "property": "lattice thermal conductivity", "of": {"temperature_K": 300}, "method": {"name": "the phonons' Boltzmann equation by relaxation times, with three-phonon and isotope scattering but none by electrons, and wave-like tunnelling between branches, on forces from r²SCAN+rVV10", "program": "The DFT code and phono3py 4.13, with our own scripts for the force constants", "known_error": "In our tests near 300 K, some in PBEsol, crystals that were too anharmonic for this method or had imaginary modes came out at 0.3 to 4 times the measured value."}, "notes": ["Te and S are ordered here on sites with like surroundings, over which a real sample may mix them at random. The conductivity is the ordered model's. Scattering by disorder is left out, so the disordered alloy's may be several times lower, above all where it mixes unlike masses.", "An element's sites are numbered in the order in which the structure lists them.", "The supercells' electrons are smeared by 0.2 eV, which weakens any anomaly that comes from the Fermi surface.", "The values leave out spin–orbit coupling."], "caution": "Some of these results are doubtful; see the notes after them.", "values": {"conductivity_W_per_m_K": null}, "structure": {"cell": {"a": 4.249, "c": 34.92}, "sites": [["Hg", "1a", 0, 0, 0], ["Hg", "1a", 0, 0, 0.1915], ["Hg", "1a", 0, 0, 0.3826], ["Hg", "1a", 0, 0, 0.5746], ["Hg", "1a", 0, 0, 0.7882], ["Hg", "1b", "1/3", "2/3", 0.0958], ["Hg", "1b", "1/3", "2/3", 0.2871], ["Hg", "1b", "1/3", "2/3", 0.4782], ["Hg", "1b", "1/3", "2/3", 0.6926], ["Hg", "1b", "1/3", "2/3", 0.9052], ["Te", "1a", 0, 0, 0.6558], ["Te", "1a", 0, 0, 0.8685], ["S", "1a", 0, 0, 0.0732], ["S", "1a", 0, 0, 0.2651], ["S", "1a", 0, 0, 0.4566], ["S", "1b", "1/3", "2/3", 0.1692], ["S", "1b", "1/3", "2/3", 0.3609], ["S", "1b", "1/3", "2/3", 0.5523], ["S", "1b", "1/3", "2/3", 0.7646], ["S", "1b", "1/3", "2/3", 0.9771]], "relaxed_in": "r²SCAN+rVV10", "starting_structure": "a calculated one from the Alexandria database"}, "ground_state": {"method": "r²SCAN+rVV10", "program": "dft", "energy_above_hull_meV_per_atom": 63, "magnetic_order": "none"}, "notes_on_the_results": {"notes": ["The conductivity isn't settled, since the fitted force constants give imaginary phonons, among them one of 16i cm⁻¹ at M (in the Brillouin zone of P3m1), moving the atoms mostly perpendicular to c, with 75% of its kinetic energy on Hg (62% on Hg10 and 10% on Hg5) and 24% on Te (24% on Te2), so the crystal may be unstable at 0 K in this method, though the error from the fit or the k-points can be as large in a soft mode.", "With the imaginary modes simply left out, phono3py gives 0.46 W/(m K) at 300 K, as a mean over directions, with principal values from 0.41 to 0.49. That is by relaxation times and tunnelling, and without four-phonon scattering. It may be far off, and counts as no value. In our test in DFT, five real crystals with modes of up to 110i cm⁻¹ came out at 0.3 to 1.9 times their measured conductivities.", "In r²SCAN+rVV10 the crystal has no gap, or one of under 0.1 eV. Heat that electrons carry, which is most of a good metal's, is left out, and so is their scattering of phonons. In our test, InAs, InSb and black phosphorus, whose calculated gaps are under 0.1 eV, came within 13% of their measured conductivities. Cu, TiC and θ-TaN came within 15% of the lattice's part in published calculations that have that scattering, but W was 4 times as high. Al was about 2 to 3.5 times as high as published even without it. TiN, HfN, TaC and NbC, which were checked for their high values, were 4 to 9 times as high as published lattice parts.", "Its harmonic spectrum, by frozen waves, leaves it unsettled whether any mode is imaginary. The lowest came out at 16i cm⁻¹ at M.", "The remaining notes are on the crystal's structure and ground state.", "The ground state's bands, in r²SCAN+rVV10, touch or overlap only slightly, and that functional can close a real gap."]}, "run_times": {"this_property": ["Drawing of randomly displaced supercells: 2 s on 4 vCPUs (Intel Xeon).", "r²SCAN+rVV10 single point, 74 runs: from 46 s (60 atoms, 16 k-points) to 2.6 min (100 atoms, 12 k-points) on 16 vCPUs (AMD EPYC), summing to 2.0 h.", "phono3py, harmonic phonons, after a fit of force constants to given forces (20 atoms, 363 q-points): 75 s on 16 vCPUs (AMD EPYC).", "phono3py, phonon Boltzmann transport by relaxation times with three-phonon scattering, after a fit of force constants to given forces (20 atoms, 363 q-points): 3.4 min on 16 vCPUs (Intel Xeon).", "Together these used 33 vCPU-hours."]}}